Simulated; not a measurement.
{"formula": "ZrNF", "space_group": "R-3m", "property": "relaxed structure and formation energy", "method": {"name": "r²SCAN", "program": "dft", "known_error": "On oxides and halides in our tests, it missed measured formation enthalpies by 0.07 eV per atom and volumes by 1% on average. Its competing phases and elements may have used any of our builds. Put on one zero, their energies agreed within 0.13 meV per atom in nine of ten, but about one magnetic run in fifty ended in another state."}, "notes": ["A learned potential took the relaxation's first steps, and DFT finished it. No distortion of lower symmetry was looked for, except any that an order of spins or orbitals brings, so the crystal may be unstable against one.", "The hull is built from a list of measured and predicted phases of these elements, in the same method. Most of those were relaxed by a learned potential and then loosely by DFT, which in a few left the potential's cell as it was.", "In our tests the cohesive energies of 22 transition metals missed by 0.4 eV per atom on average, and a compound carries its elements' errors in proportion.", "The formation energy is relative to ω-Zr (lower in r²SCAN than its usual form), N₂ molecules and F₂ molecules.", "The gap in r²SCAN is typically 20 to 30% too narrow, by our tests."], "values": {"formation_energy_eV_per_atom": -2.798, "energy_above_hull_meV_per_atom": 40, "cohesive_energy_eV_per_atom": 6.58, "band_gap_eV": 2.44, "gap_is_direct": true, "least_direct_gap_eV": 2.44, "density_g_per_cm3": 5.83, "volume_Å3_per_atom": 11.79, "magnetic_order": "none", "dimensions_of_bonding": 3, "is_polar": false, "nearest_neighbours_Å": {"Zr–N": 2.14, "Zr–F": 2.41}, "neighbours": {"Zr": "4 N (1 at 2.14 and 3 at 2.15 Å) and 4 F at 2.41 Å [ZrN₄F₄ cube]", "N": "4 Zr (1 at 2.14 and 3 at 2.15 Å)", "F": "4 Zr at 2.41 Å"}, "shortest_distances_of_other_pairs_Å": {"Zr–Zr": 3.31}, "lowest_mixture_of_other_formulas": [{"formula": "Zr3N4", "space_group": "Pnma", "share_of_atoms": 0.583, "formation_energy_eV_per_atom": -1.806, "structure_is_from": "the Materials Project"}, {"formula": "ZrF4", "space_group": "P2_1/c", "share_of_atoms": 0.417, "formation_energy_eV_per_atom": -4.045, "structure_is_from": "the Materials Project"}], "energy_above_that_mixture_meV_per_atom": -59}, "structure": {"cell": {"a": 3.651, "c": 18.371}, "sites": [["Zr", "6c", 0, 0, 0.2362], ["N", "6c", 0, 0, 0.1199], ["F", "6c", 0, 0, 0.3673]], "relaxed_in": "r²SCAN", "before_relaxation": {"source": "a calculated one from the Alexandria database", "space_group": "R-3m", "cell": {"a": 3.686, "c": 18.704}, "sites": [["Zr", "6c", 0, 0, 0.2353], ["N", "6c", 0, 0, 0.1205], ["F", "6c", 0, 0, 0.3684]]}}, "notes_on_the_results": {"notes": ["Through its 4 N and 4 F, Zr shares edges with 12 Zr.", "The crystal lies 40 meV per atom above another structure of this formula, one from the Materials Project in space group P2_1/c. That structure has a formation energy of −2.839 eV per atom and 12.7 Å³ per atom, and is listed with 12 atoms in its primitive cell. On its own mesh of k-points, that structure's gap is 2.6 eV in r²SCAN.", "No moments survive from a start with parallel spins.", "The band gap is direct, at a point near k = (0.33, 0.33, 0). Here k is in the reciprocal axes of the conventional cell."]}, "run_times": {"relaxation_and_ground_state": ["The learned potential PET-MAD, first guess at the structure, which DFT may not use (6 atoms): 12 s on 4 vCPUs (AMD EPYC).", "r²SCAN single point, 2 runs (6 atoms): 6 s (196 k-points, spin-polarised) and 6 s (500 k-points) on 4 vCPUs (AMD EPYC).", "r²SCAN relaxation (6 atoms, 196 k-points, 6 steps): 10 s on 4 vCPUs (AMD EPYC).", "r²SCAN single point with band energies, 2 runs (6 atoms, 196 k-points): 5 s (bands at 10 k-points) and 6 s (bands at 99 k-points) on 4 vCPUs (AMD EPYC).", "Together these used 3.0 vCPU-minutes."]}}